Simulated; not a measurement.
{"formula": "Ca2HfO4", "space_group": "Pbam", "property": "spin–orbit splittings at the band edges", "method": {"name": "r²SCAN with spin–orbit coupling", "program": "dft", "known_error": "In our tests on 11 semiconductors with no atom heavier than tellurium, r²SCAN's split-off energies were typically 5% under the measured ones (in Carrier and Wei, arXiv:cond-mat/0403409), while its gaps are usually too narrow, and its spin splittings have had only one test against measurement (Sakano et al., arXiv:1205.3005)."}, "notes": ["The bands, and so the gap, were made self-consistent with spin–orbit coupling, with no atom moved.", "The crystal has an inversion, which with time reversal keeps every level twofold, so no band's spins are split.", "The remaining notes are on the crystal's structure and ground state.", "The gap in r²SCAN is typically 20 to 30% too narrow, by our tests."], "caution": "The crystal's structure or ground state is in some doubt; see the notes after the results.", "structure": {"cell": {"a": 5.709, "b": 9.847, "c": 3.263}, "sites": [["Ca", "4g", 0.0669, 0.3195, 0], ["Hf", "2b", 0, 0, 0.5], ["O", "4g", 0.2278, 0.0445, 0], ["O", "4h", 0.138, 0.8066, 0.5]], "relaxed_in": "r²SCAN", "starting_structure": "a calculated one from the Materials Project"}, "values": {"r²SCAN_gap_without_the_coupling_eV": 4.36, "r²SCAN_gap_with_the_coupling_eV": 4.36, "valence_top_at": "Γ", "conduction_bottom_at": "Γ", "valence_spin_splitting_meV": 0, "valence_spin_splitting_coefficient_α_eV_Å": 0, "conduction_spin_splitting_meV": 0, "conduction_spin_splitting_coefficient_α_eV_Å": 0}, "ground_state": {"method": "r²SCAN", "program": "dft", "energy_above_hull_meV_per_atom": 3, "magnetic_order": "none"}, "notes_on_the_results": {"notes": ["Without the coupling, neither edge is a threefold level that lies clear of the other bands, so no split-off energy is given.", "The remaining notes are on the crystal's structure and ground state.", "Learned potentials relaxed some other structures of this formula and put them higher, and DFT didn't calculate them, so one may still be lower."]}, "run_times": {"this_property": ["r²SCAN+SOC single point with band energies (14 atoms, 60 k-points, with a search for the band edges): 3.2 min on 16 vCPUs (AMD EPYC)."]}}